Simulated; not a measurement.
{"formula": "Sc8PTe3Se3", "space_group": "R-3m", "property": "Bader charges", "method": {"name": "r²SCAN, with Bader's analysis of the density", "program": "our DFT code", "known_error": "In our tests on over 100 crystals, our DFT code's and VASP's mean charges of an element differed by 0.01 e in the median, and by about 0.3 e at most, in perchlorates, where our DFT code's match a calculation with all the electrons."}, "notes": ["Sites are numbered by element in the order of the structure's list, and are given only where an element's atoms differ by 0.05 e or more.", "A Bader charge is not an oxidation state: in a salt it's usually smaller, and in an alloy it also counts how the atoms share the space.", "Our own script averages the atoms' charges, and gives any maximum of the density on a bond between two like atoms of a non-metal or metalloid to those atoms.", "Electrons between the atoms, as in an electride, count as an atom's unless the density has a maximum there.", "The values leave out spin–orbit coupling."], "structure": {"cell": {"a": 7.859, "c": 19.826}, "sites": [["Sc", "6c", 0, 0, 0.2636], ["Sc", "18h", 0.1576, 0.8424, 0.0699], ["P", "3a", 0, 0, 0], ["Te", "9d", 0.5, 0, 0.5], ["Se", "9e", 0.5, 0, 0]], "relaxed_in": "r²SCAN", "starting_structure": "a calculated one from the Alexandria database"}, "values": {"mean_charges_e": {"Sc": 1.48, "P": -2.2, "Te": -1.48, "Se": -1.74}, "charges_of_unlike_sites_e": {"Sc1": 1.57, "Sc2": 1.45}, "mean_basin_volumes_Å3": {"Sc": 14.0, "P": 28.2, "Te": 39.3, "Se": 31.8}}, "ground_state": {"method": "r²SCAN", "program": "our DFT code", "energy_above_hull_meV_per_atom": 93, "magnetic_order": "none"}, "run_times": {"this_property": ["Our DFT code, r²SCAN single point with Bader charges (15 atoms, 320 k-points): 26 s on 16 vCPUs (Intel Xeon)."]}}